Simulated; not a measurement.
{"formula": "Mg4In5Al", "space_group": "P4/m", "property": "Bader charges", "method": {"name": "r²SCAN, with Bader's analysis of the density", "program": "our DFT code", "known_error": "In our tests on over 100 crystals, our DFT code's and VASP's mean charges of an element differed by 0.01 e in the median, and by about 0.3 e at most, in perchlorates, where our DFT code's match a calculation with all the electrons."}, "notes": ["Sites are numbered by element in the order of the structure's list, and are given only where an element's atoms differ by 0.05 e or more.", "A Bader charge is not an oxidation state: in a salt it's usually smaller, and in an alloy it also counts how the atoms share the space.", "Our own script averages the atoms' charges, and gives any maximum of the density on a bond between two like atoms of a non-metal or metalloid to those atoms.", "Electrons between the atoms, as in an electride, count as an atom's unless the density has a maximum there."], "structure": {"cell": {"a": 7.158, "c": 4.396}, "sites": [["Mg", "4j", 0.2071, 0.3974, 0], ["In", "1a", 0, 0, 0], ["In", "4k", 0.1141, 0.6877, 0.5], ["Al", "1d", 0.5, 0.5, 0.5]], "relaxed_in": "r²SCAN", "starting_structure": "a calculated one, made by putting other elements into a structure from the Materials Project or the Crystallography Open Database and relaxing it with the learned potential PET-OMat"}, "values": {"mean_charges_e": {"Mg": 1.44, "In": -0.94, "Al": -1.05}, "charges_of_unlike_sites_e": {"In1": -0.39, "In2": -1.08}, "mean_basin_volumes_Å3": {"Mg": 7.9, "In": 32.6, "Al": 30.6}}, "ground_state": {"method": "r²SCAN", "program": "our DFT code", "energy_above_hull_meV_per_atom": 47, "magnetic_order": "none"}, "run_times": {"this_property": ["Our DFT code, r²SCAN single point with Bader charges (10 atoms, 400 k-points): 26 s on 4 vCPUs (AMD EPYC)."]}}